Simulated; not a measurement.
{"formula": "La4Pd3Au5", "space_group": "Pm", "property": "electric field gradients and quadrupole couplings", "method": {"name": "r²SCAN", "program": "our DFT code", "known_error": "These runs use's own PAW data, which differ from the ground state's."}, "notes": ["The gradients are for atoms at rest. Vzz is the tensor's principal value of largest size. A coupling is the size of eQVzz/h, for the isotope's tabulated quadrupole moment Q (Stone, IAEA, INDC(NDS)-0833, 2021). A site's number counts its element's sites in the structure's order.", "Spin–orbit coupling is left out, which can move the gradients at and beside Au. In our tests it moved some heavy elements' by next to nothing, and Bi's in Bi₂Se₃ by over half."], "caution": "Some of these results are doubtful; see the notes after them.", "values": {"sites": {"La1": {"Vzz_1e21_V_per_m2": 4.51, "asymmetry": 0.91, "isotope": "139La", "quadrupole_coupling_size_MHz": 22.5, "highest_NQR_line_MHz": 4.39}, "La2": {"Vzz_1e21_V_per_m2": -4.04, "asymmetry": 0.86, "isotope": "139La", "quadrupole_coupling_size_MHz": 20.1, "highest_NQR_line_MHz": 3.97}, "La3": {"Vzz_1e21_V_per_m2": 5.07, "asymmetry": 0.73, "isotope": "139La", "quadrupole_coupling_size_MHz": 25.2, "highest_NQR_line_MHz": 5.1}, "La4": {"Vzz_1e21_V_per_m2": 3.54, "asymmetry": 0.91, "isotope": "139La", "quadrupole_coupling_size_MHz": 17.6, "highest_NQR_line_MHz": 3.44}, "Pd1": {"Vzz_1e21_V_per_m2": -10.8, "asymmetry": 0.92, "isotope": "105Pd", "quadrupole_coupling_size_MHz": 172, "highest_NQR_line_MHz": 46.0}, "Pd2": {"Vzz_1e21_V_per_m2": -11.8, "asymmetry": 0.99, "isotope": "105Pd", "quadrupole_coupling_size_MHz": 189, "highest_NQR_line_MHz": 50.1}, "Pd3": {"Vzz_1e21_V_per_m2": -12.2, "asymmetry": 0.8, "isotope": "105Pd", "quadrupole_coupling_size_MHz": 194, "highest_NQR_line_MHz": 53.1}, "Au1": {"Vzz_1e21_V_per_m2": -12.6, "asymmetry": 0.26, "Vzz_axis": "along c", "isotope": "197Au", "quadrupole_coupling_size_MHz": 166, "highest_NQR_line_MHz": 84.0}, "Au2": {"Vzz_1e21_V_per_m2": -14.8, "asymmetry": 0.44, "Vzz_axis": "along c", "isotope": "197Au", "quadrupole_coupling_size_MHz": 196, "highest_NQR_line_MHz": 101}, "Au3": {"Vzz_1e21_V_per_m2": -15.8, "asymmetry": 0.31, "Vzz_axis": "along c", "isotope": "197Au", "quadrupole_coupling_size_MHz": 208, "highest_NQR_line_MHz": 106}, "Au4": {"Vzz_1e21_V_per_m2": -7.3, "asymmetry": 0.38, "Vzz_axis": "at 52° to its shortest bond (to Pd)", "isotope": "197Au", "quadrupole_coupling_size_MHz": 96.6, "highest_NQR_line_MHz": 49.4}, "Au5": {"Vzz_1e21_V_per_m2": 25.3, "asymmetry": 0.83, "Vzz_axis": "at 88° to its shortest bond (to Au)", "isotope": "197Au", "quadrupole_coupling_size_MHz": 334, "highest_NQR_line_MHz": 185}}}, "structure": {"cell": {"a": 7.457, "b": 4.208, "c": 8.764, "beta": 89.73}, "sites": [["La", "1a", 0, 0, 0], ["La", "1a", 0.4888, 0, 0.1049], ["La", "1b", 0.1084, 0.5, 0.6067], ["La", "1b", 0.6053, 0.5, 0.5123], ["Pd", "1a", 0.3143, 0, 0.4251], ["Pd", "1a", 0.8146, 0, 0.689], ["Pd", "1b", 0.2882, 0.5, 0.9232], ["Au", "1a", 0.4107, 0, 0.7362], ["Au", "1a", 0.9182, 0, 0.381], ["Au", "1b", 0.195, 0.5, 0.2351], ["Au", "1b", 0.6898, 0.5, 0.8743], ["Au", "1b", 0.7873, 0.5, 0.1923]], "relaxed_in": "r²SCAN", "starting_structure": "a guess, made by putting other elements into another crystal's structure, and relaxing or resizing it with learned potentials"}, "ground_state": {"method": "r²SCAN", "program": "our DFT code", "energy_above_hull_meV_per_atom": 15, "magnetic_order": "none"}, "notes_on_the_results": {"notes": ["By Löwdin's projections in our DFT code, Au2's d orbitals hold 9.67 electrons, and dxy + dx²−y² − (dxz + dyz)/2 − dz² is +0.01, with z along the axis of Vzz; Au3's d orbitals hold 9.66 electrons, and dxy + dx²−y² − (dxz + dyz)/2 − dz² is +0.01, with z along the axis of Vzz; Au5's d orbitals hold 9.62 electrons, and dxy + dx²−y² − (dxz + dyz)/2 − dz² is +0.02, with z along the axis of Vzz. These counts move charge from anions to cations, so they compare only between sites with like neighbours, and to about 0.03 electron. A positive imbalance makes Vzz more positive, but uneven p orbitals, which aren't counted, often outweigh it.", "The gradient at Pd1, Pd2 and Pd3 is what is left of large parts that cancel. In our repeats of gradients over 0.3 × 10²¹ V/m² that passed our other checks, our DFT code's and VASP's sizes differed by over a quarter at 3 of 36 sites of Pd.", "The gradient at Au1, Au2, Au3, Au4 and Au5 is less sure than the known error says. Those of linear gold(I) were 11 to 38% too small, and those of square-planar gold(III) up to 1.9 mm/s off, most of all where the measured one is near zero.", "At La1, La2, La3, La4, Pd1, Pd2 and Pd3, a coarser mesh of k-points may change the gradient by up to a quarter, or by 0.04 × 10²¹ V/m² where it is small.", "Where the asymmetry is near 1, Vzz's sign and axis say little.", "The remaining notes are on the crystal's structure and ground state.", "The crystal's relaxation moved far from the starting structure."]}, "run_times": {"this_property": ["Our DFT code, r²SCAN single point with electric field gradients (12 atoms, 660 k-points): 57 s on 16 vCPUs (Intel Xeon).", "Our DFT code, r²SCAN single point with electric field gradients on a coarser k-mesh as a check (12 atoms, 320 k-points): 2.3 min on 4 vCPUs (Intel Xeon).", "Our DFT code, r²SCAN single point (12 atoms, 320 k-points): 44 s on 16 vCPUs (AMD EPYC).", "Together these used 36 vCPU-minutes."]}}